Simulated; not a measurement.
{"formula": "Ba2CrO4", "space_group": "Pnma", "property": "Bader charges", "method": {"name": "r²SCAN+U (U = 1 eV on Cr), with Bader's analysis of the density", "program": "our DFT code", "known_error": "In our tests on over 100 crystals, our DFT code's and VASP's mean charges of an element differed by 0.01 e in the median, and by about 0.3 e at most, in perchlorates, where our DFT code's match a calculation with all the electrons."}, "notes": ["A Bader charge is not an oxidation state: in a salt it's usually smaller, and in an alloy it also counts how the atoms share the space.", "Our own script averages the atoms' charges, and gives any maximum of the density on a bond between two like atoms of a non-metal or metalloid to those atoms.", "The remaining notes are on the crystal's structure and ground state.", "In our tests on oxides, the gap in r²SCAN with a U missed measured ones by 0.5 eV on average, and was about as often too wide as too narrow.", "r²SCAN+U can choose the wrong magnetic order, or give one to a crystal that really has none."], "caution": "The crystal's structure or ground state is in some doubt; see the notes after the results.", "values": {"mean_charges_e": {"Ba": 1.58, "Cr": 1.89, "O": -1.27}, "mean_basin_volumes_Å3": {"Ba": 23.8, "Cr": 8.2, "O": 15.7}}, "structure": {"cell": {"a": 7.637, "b": 5.9, "c": 10.526}, "sites": [["Ba", "4c", 0.0059, 0.25, 0.1961], ["Ba", "4c", 0.3494, 0.25, 0.9262], ["Cr", "4c", 0.2816, 0.25, 0.5783], ["O", "4c", 0.0107, 0.25, 0.9197], ["O", "4c", 0.1888, 0.25, 0.4217], ["O", "8d", 0.1915, 0.0046, 0.648]], "relaxed_in": "r²SCAN+U (U = 1 eV on Cr)", "starting_structure": "a calculated one from the Materials Project"}, "ground_state": {"method": "r²SCAN+U", "program": "our DFT code", "energy_above_hull_meV_per_atom": 0, "magnetic_order": "ferrimagnetic", "kind_of_order_is_decided_in_this_method": false}, "notes_on_the_results": {"notes": ["The remaining notes are on the crystal's structure and ground state.", "The magnetic order is undecided, since the lowest states are too close to rank with confidence.", "The gap depends on the order: in r²SCAN+U and on the same k-points, another state, with opposed spins and no net moment, has a gap that is 0.08 eV wider."]}, "run_times": {"this_property": ["Our DFT code, r²SCAN+U single point with Bader charges (28 atoms, 80 k-points, spin-polarised): 93 s on 16 vCPUs (AMD EPYC)."]}}